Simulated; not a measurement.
{"material": "amorphous Ge₄₉Sb₁₅S₃₆", "nominal_atomic_percent": {"Ge": 49.0, "S": 36.0, "Sb": 15.0}, "how_its_cells_were_made": "A learned potential (a NEP) cooled 6 melts of about 100 atoms (starting temperature 1200 K) at 0.7 K/ps, under 0.3 GPa, and another, PET-MAD, annealed them. VASP, in r²SCAN+rVV10 without spin, then relaxed each glass's atoms and volume at 0 K. The melts were cooled under a load, which was chosen to bring six trial glasses near their measured densities. So fast a quench leaves more disorder than a real glass has, and the composition may really crystallise or unmix.", "cell": "Number 6 of 6. One cell's values scatter about the glass's.", "atoms_in_the_cell": {"Ge": 50, "S": 37, "Sb": 16}, "structure": {"method": "A learned potential's quench, last relaxed in r²SCAN+rVV10 by our DFT code.", "cubic_cell_side_angstrom": 13.872, "positions_angstrom": {"Ge": [[0.94, 1.31, 10.88], [9.03, 3.29, 8.15], [4.8, 1.09, 2.19], [6.12, 5.97, 0.76], [11.15, 8.96, 1.8], [8.69, 8.23, 4.85], [10.84, 13.47, 0.16], [6.09, 12.18, 13.66], [5.49, 11.4, 3.45], [8.99, 10.28, 8.13], [7.73, 7.65, 13.85], [0.77, 3.83, 12.22], [9.71, 4.59, 6.17], [12.54, 6.48, 11.73], [7.33, 0.62, 13.04], [1.87, 1.88, 3.89], [13.05, 6.21, 3.97], [2.5, 4.16, 10.49], [9.81, 7.01, 1.11], [8.72, 6.71, 6.82], [1.32, 3.46, 7.72], [11.01, 9.03, 5.73], [7.57, 13.35, 9.3], [9.29, 2.11, 3.16], [2.03, 8.71, 5.26], [0.16, 12.35, 7.89], [1.46, 5.45, 0.87], [12.48, 2.43, 4.59], [12.3, 9.82, 12.36], [12.77, 2.73, 2.16], [10.32, 3.55, 13.17], [7.42, 12.91, 4.21], [7.38, 10.13, 0.61], [6.6, 6.0, 7.75], [12.45, 8.59, 3.82], [7.91, 3.55, 12.49], [11.51, 5.64, 13.85], [13.09, 5.11, 1.78], [4.01, 10.25, 5.11], [11.56, 13.27, 10.03], [10.37, 7.5, 10.89], [5.41, 9.19, 6.81], [7.54, 0.39, 6.33], [10.69, 1.97, 1.16], [2.64, 7.07, 2.28], [1.6, 6.43, 4.39], [4.21, 12.85, 10.57], [2.77, 10.58, 8.03], [2.67, 4.18, 4.64], [9.93, 7.96, 8.53]], "S": [[2.62, 2.07, 9.41], [2.67, 0.03, 12.16], [9.24, 13.34, 12.43], [4.39, 5.89, 13.19], [13.42, 0.5, 9.05], [4.6, 12.53, 1.65], [0.29, 1.08, 5.33], [8.03, 11.23, 9.92], [1.6, 5.49, 8.97], [7.48, 10.0, 6.38], [6.63, 2.4, 5.74], [1.12, 6.17, 12.62], [13.46, 8.53, 10.98], [3.77, 0.7, 4.23], [1.45, 8.89, 7.41], [2.29, 9.27, 1.88], [9.27, 11.64, 3.94], [4.75, 9.93, 8.83], [9.99, 4.62, 9.68], [12.97, 9.12, 0.52], [10.59, 1.15, 4.8], [6.29, 0.49, 10.91], [4.77, 11.2, 12.16], [1.66, 11.62, 9.59], [6.43, 9.57, 2.59], [11.51, 2.3, 11.69], [11.93, 7.97, 7.5], [9.84, 6.04, 3.16], [7.47, 0.65, 2.61], [10.11, 9.46, 12.07], [4.92, 7.02, 6.61], [12.09, 11.2, 8.85], [3.11, 11.93, 6.28], [6.02, 13.31, 7.67], [7.1, 3.95, 0.78], [3.41, 3.66, 6.65], [4.48, 4.15, 3.3]], "Sb": [[10.84, 11.58, 6.68], [0.68, 10.2, 3.54], [5.14, 6.53, 3.13], [5.05, 4.38, 11.33], [2.57, 3.1, 0.24], [6.34, 3.35, 8.04], [12.54, 4.06, 10.26], [8.13, 4.38, 4.03], [12.37, 4.69, 6.09], [0.92, 1.16, 1.54], [8.16, 6.29, 11.65], [12.9, 12.4, 12.36], [9.71, 11.24, 1.55], [5.82, 6.87, 10.14], [9.66, 0.66, 8.01], [1.65, 11.9, 13.24]]}}, "density": {"method": "The volume that VASP's r²SCAN+rVV10 gave after the learned potential's quench.", "known_error": "It was about 4% under the measured density in 32 chalcogenide glasses and films.", "g_per_cm3": 4.21}, "thermal_conductivity": {"method": "Calculated by the harmonic theory of Allen and Feldman, in r²SCAN+rVV10 without spin, by our plane-wave PAW DFT code. That relaxed the cell's atoms again at its volume, to 0.003 eV/Å, and found its force constants by perturbation theory, at 300 eV and Γ. They were interpolated to 4×4×4 wavevectors. The long-ranged forces of the Born charges are left out in this cell, where the filled and empty levels at that k-point, which may be a defect's, lie within 0.5 eV, and the levels there are smeared by 0.05 eV. A mode's diffusivity sums its couplings to the others by the heat flux, and we gave that sum's delta function a Gaussian's standard deviation of 0.51 meV, which is four spacings of the lower half of the modes. The modes have Bose–Einstein statistics, and the structure is frozen at every temperature. Anharmonicity, the long free paths of sound waves, any electrons' heat and a film's interfaces are left out.", "known_error": "It usually reads low, and it failed its check on changes. For about 35 chalcogenide glasses and films at room temperature, it gave a median of about 0.75 of the measured value, and 0.6 to 1.15 for eight in ten. Most bulk selenides read about 0.7, as did Ge₂Sb₂Te₅, the best-measured film, while one laboratory's films and two Te-rich glasses mostly read high. It followed the changes among bulk Ge–Ga–Se glasses, but among like tellurides it did worse than assuming none. Other temperatures are unchecked, and many such glasses soften or crystallise below 600 K.", "at_300_k_w_per_m_k": 0.203, "along_x_y_and_z_at_300_k_w_per_m_k": [0.213, 0.184, 0.212], "by_temperature_w_per_m_k": {"100 K": 0.176, "150 K": 0.191, "200 K": 0.198, "250 K": 0.201, "300 K": 0.203, "400 K": 0.205, "500 K": 0.206, "600 K": 0.207}}, "run_times": ["r²SCAN+rVV10 relaxation, perturbation theory and Allen–Feldman sums in our DFT code (103 atoms): 723 s on 16 vCPUs (AMD EPYC)."]}